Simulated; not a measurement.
{"formula": "Au8Zn2Al", "space_group": "C2/m", "property": "electric field gradients and quadrupole couplings", "method": {"name": "r²SCAN", "program": "dft", "known_error": "These runs use's own PAW data, which differ from the ground state's."}, "notes": ["The gradients are for atoms at rest. Vzz is the tensor's principal value of largest size. A coupling is the size of eQVzz/h, for the isotope's tabulated quadrupole moment Q (Stone, IAEA, INDC(NDS)-0833, 2021). A site's number counts its element's sites in the structure's order.", "Spin–orbit coupling is left out, which can move the gradients at and beside Au. In our tests it moved some heavy elements' by next to nothing, and Bi's in Bi₂Se₃ by over half."], "caution": "Some of these results are doubtful; see the notes after them.", "structure": {"cell": {"a": 14.642, "b": 4.29, "c": 6.476, "beta": 113.72}, "sites": [["Au", "4i", 0.1173, 0, 0.4281], ["Au", "4i", 0.1566, 0, 0.904], ["Au", "4i", 0.3213, 0, 0.7759], ["Au", "4i", 0.4831, 0, 0.2487], ["Zn", "4i", 0.3091, 0, 0.3236], ["Al", "2a", 0, 0, 0]], "relaxed_in": "r²SCAN", "starting_structure": "a guess, made by putting other elements into a known structure and scaling its cell"}, "values": {"sites": {"Au1": {"Vzz_1e21_V_per_m2": 13.2, "asymmetry": 0.23, "Vzz_axis": "at 83° to its shortest bond (to Al)", "isotope": "197Au", "quadrupole_coupling_size_MHz": 175, "highest_NQR_line_MHz": 88.1}, "Au2": {"Vzz_1e21_V_per_m2": 6.09, "asymmetry": 0.79, "Vzz_axis": "at 63° to its shortest bond (to Al)", "isotope": "197Au", "quadrupole_coupling_size_MHz": 80.5, "highest_NQR_line_MHz": 44.2}, "Au3": {"Vzz_1e21_V_per_m2": -7.45, "asymmetry": 0.41, "Vzz_axis": "towards a neighbouring Au", "isotope": "197Au", "quadrupole_coupling_size_MHz": 98.5, "highest_NQR_line_MHz": 50.6}, "Au4": {"Vzz_1e21_V_per_m2": 17.4, "asymmetry": 0.17, "Vzz_axis": "at 51° to its shortest bond (to Al)", "isotope": "197Au", "quadrupole_coupling_size_MHz": 230, "highest_NQR_line_MHz": 116}, "Zn": {"Vzz_1e21_V_per_m2": -3.74, "asymmetry": 0.81, "isotope": "67Zn", "quadrupole_coupling_size_MHz": 11.0, "highest_NQR_line_MHz": 3.01}, "Al": {"Vzz_1e21_V_per_m2": 2.2, "asymmetry": 0.83, "isotope": "27Al", "quadrupole_coupling_size_MHz": 7.8, "highest_NQR_line_MHz": 2.12}}}, "ground_state": {"method": "r²SCAN", "program": "dft", "energy_above_hull_meV_per_atom": 15, "magnetic_order": "none"}, "notes_on_the_results": {"notes": ["At Au2, a coarser mesh of k-points changes the gradient by 6%.", "By Löwdin's projections in the DFT code, Au1's d orbitals hold 9.74 electrons, and dxy + dx²−y² − (dxz + dyz)/2 − dz² is −0.07, with z along the axis of Vzz; Au3's d orbitals hold 9.77 electrons, and dxy + dx²−y² − (dxz + dyz)/2 − dz² is +0.02, with z along the axis of Vzz; Au4's d orbitals hold 9.74 electrons, and dxy + dx²−y² − (dxz + dyz)/2 − dz² is −0.03, with z along the axis of Vzz. These counts move charge from anions to cations, so they compare only between sites with like neighbours, and to about 0.03 electron. A positive imbalance makes Vzz more positive, but uneven p orbitals, which aren't counted, often outweigh it.", "The gradient at Au1, Au2, Au3 and Au4 is less sure than the known error says. Those of linear gold(I) were 11 to 38% too small, and those of square-planar gold(III) up to 1.9 mm/s off, most of all where the measured one is near zero.", "At Zn and Al, a coarser mesh of k-points may change the gradient by up to a quarter, or by 0.04 × 10²¹ V/m² where it is small.", "Where the asymmetry is near 1, Vzz's sign and axis say little.", "The remaining notes are on the crystal's structure and ground state.", "The crystal's relaxation moved far from the starting structure."]}, "run_times": {"this_property": ["r²SCAN single point with electric field gradients (11 atoms, 1,024 k-points): 47 s on 16 vCPUs (Intel Xeon).", "r²SCAN single point with electric field gradients on a coarser k-mesh as a check (11 atoms, 480 k-points): 55 s on 4 vCPUs (Intel Xeon).", "r²SCAN single point (11 atoms, 480 k-points): 37 s on 16 vCPUs (Intel Xeon).", "Together these used 26 vCPU-minutes."]}}